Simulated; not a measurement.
{"formula": "Ba2Pt6GeAs", "space_group": "R-3m", "property": "electric field gradients and quadrupole couplings", "method": {"name": "r²SCAN", "program": "dft", "known_error": "In our tests on 74 crystals, 83 quadrupole couplings of various elements lay typically 10% from the measured ones, and within 25% four times in five, though small ones can be far off."}, "notes": ["The gradients are for atoms at rest. Vzz is the tensor's principal value of largest size. A coupling is the size of eQVzz/h, for the isotope's tabulated quadrupole moment Q (Stone, IAEA, INDC(NDS)-0833, 2021).", "Spin–orbit coupling is left out, which can move the gradients at and beside Pt. In our tests it moved some heavy elements' by next to nothing, and Bi's in Bi₂Se₃ by over half."], "caution": "Some of these results are doubtful; see the notes after them.", "structure": {"cell": {"a": 6.713, "c": 16.71}, "sites": [["Ba", "6c", 0, 0, 0.2893], ["Pt", "18h", 0.1356, 0.8644, 0.1161], ["Ge", "3a", 0, 0, 0], ["As", "3b", 0, 0, 0.5]], "relaxed_in": "r²SCAN", "starting_structure": "a calculated one from the Alexandria database"}, "values": {"sites": {"Ba": {"Vzz_1e21_V_per_m2": -7.23, "asymmetry": 0.0, "isotope": "137Ba", "quadrupole_coupling_size_MHz": 41.2, "highest_NQR_line_MHz": 20.6}, "Pt": {"Vzz_1e21_V_per_m2": null}, "Ge": {"Vzz_1e21_V_per_m2": -9.83, "asymmetry": 0.0, "isotope": "73Ge", "quadrupole_coupling_size_MHz": 46.6, "highest_NQR_line_MHz": 7.76}, "As": {"Vzz_1e21_V_per_m2": -0.88, "asymmetry": 0.0, "Vzz_axis": "along c", "isotope": "75As", "quadrupole_coupling_size_MHz": 6.64, "highest_NQR_line_MHz": 3.32}}}, "ground_state": {"method": "r²SCAN", "program": "dft", "energy_above_hull_meV_per_atom": 38, "magnetic_order": "none"}, "notes_on_the_results": {"notes": ["In 10²¹ V/m², Vzz comes out as +18.3 (asymmetry 0.68) at Pt. That isn't given as a value, since it's what is left of large parts that cancel, on which our codes have disagreed.", "By Löwdin's projections, As's p orbital along the axis of Vzz holds 1.26 electrons, and the two across it 1.21 each on average. These counts move charge from anions to cations, so they compare only between sites with like neighbours, and to about 0.03 electron. In our tests an imbalance of under 0.2 electron followed the gradient poorly.", "At Ba and Ge, a coarser mesh of k-points may change the gradient by up to a quarter, or by 0.04 × 10²¹ V/m² where it is small."]}, "run_times": {"this_property": ["r²SCAN single point with electric field gradients, 2 runs (10 atoms): 15 s (1,024 k-points) and 21 s (12×12×12 k-mesh) on 16 vCPUs (AMD EPYC).", "r²SCAN single point (10 atoms, 432 k-points): 36 s on 4 vCPUs (AMD EPYC).", "Together these used 12 vCPU-minutes."]}}